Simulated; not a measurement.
{"formula": "K2LiInAs2", "space_group": "Cmce", "property": "point defect", "of": {"defect": "As vacancy", "site": ["As", "8f", 0, 0.0984, 0.2312]}, "method": {"name": "DD-RSH-CAM supercell at one k-point, with the atoms held where r²SCAN+rVV10 left them after a search in PBEsol, and corrected for its size", "program": "VASP 6.6.1, with our DFT code for the band gap and the permittivities, and pydefect 0.10.1 for the correction", "known_error": "Seven anion vacancies' levels were 0.2 eV from measured ones on average."}, "notes": ["Charges from +3 to −1 were calculated, in a supercell of 48 atoms whose images lie 11.9 Å apart. There, at one mean-value k-point, away from Γ, VASP relaxed 14 defect structures with PBEsol, and then, with r²SCAN+rVV10, the best at each charge that the defect held. A relaxation stops, often at its first step in the second functional, once it is predicted to gain under 4 meV more in the first or 8 meV in the second, and that gain is counted. One that runs out of steps may have up to 50 meV left. The size correction (after Kumagai and Oba) uses a static permittivity of 9.0 to 14.0 by axis. Of two sites it is on the one that is lowest at a charge of +3, by 0.04 eV in PBEsol. Its other charges were started only there, and on another site its levels may differ.", "The remaining notes are on the crystal's structure and ground state.", "The gap in r²SCAN+rVV10 is typically 20 to 30% too narrow, by our tests."], "caution": "Some of these results are doubtful; see the notes after them.", "values": {"host_band_gap_eV": 1.72, "stable_charges": [2, 1, 0, -1], "further_charges_may_be_stable": true, "transition_levels": [{"charges": "+2/+1", "above_valence_band_eV": 0.11, "below_conduction_band_eV": 1.61}, {"charges": "+1/0", "above_valence_band_eV": 1.36, "below_conduction_band_eV": 0.36}, {"charges": "0/-1", "above_valence_band_eV": 1.51, "below_conduction_band_eV": 0.21}]}, "structure": {"cell": {"a": 12.818, "b": 15.461, "c": 6.367}, "sites": [["K", "8e", 0.25, 0.1766, 0.25], ["K", "8f", 0, 0.1741, 0.7263], ["Li", "8d", 0.3805, 0, 0], ["In", "8d", 0.1319, 0, 0], ["As", "8e", 0.25, 0.3987, 0.25], ["As", "8f", 0, 0.0984, 0.2312]], "relaxed_in": "r²SCAN+rVV10", "starting_structure": "a measured one from the Crystallography Open Database"}, "ground_state": {"method": "r²SCAN+rVV10", "program": "our DFT code", "energy_above_hull_meV_per_atom": 0, "magnetic_order": "none"}, "notes_on_the_results": {"notes": ["VASP then ran DD-RSH-CAM on five of the defect's structures and on the perfect cell, with the atoms held. Those are the states that were stable in r²SCAN or might become so, and the hybrid hasn't tested any other charge. The valence-band top is the perfect cell's highest level, moved by r²SCAN's step from its k-point to the true top, and the gap of 1.7 eV is DD-RSH-CAM's by our DFT code. DD-RSH-CAM's share of exact exchange falls from 100% at short range to 14% at long range, which is the inverse of the crystal's electronic permittivity, and is half way between at 0.4 Å.", "As the Fermi level rises through the gap, the defect's charge seems to go from +2 to +1, then 0, then −1. (+2/+1) lies 0.11 eV above the valence-band top and 1.61 eV below the conduction-band bottom. (+1/0) lies 1.36 eV above the valence-band top and 0.36 eV below the conduction-band bottom. (0/−1) lies 1.51 eV above the valence-band top and 0.21 eV below the conduction-band bottom.", "Counting from the valence-band top, the study from r²SCAN+rVV10's energies, in HSE06's gap of 1.4 eV, has (+1/0) at 1.04 eV; (0/−1) at 1.24 eV. That puts (+1/0) 0.37 eV and (0/−1) 0.17 eV below HSE06's conduction-band bottom.", "At a charge of +2, with one unpaired electron and 47% of the atoms' spin on one As and two In, its 2 nearest In (at first 2.71 Å away) move about 0.05 Å outwards, and its 2 nearest Li (at first 2.75 Å away) move about 0.25 Å outwards. At a charge of +1, its 2 nearest In (at first 2.71 Å away) move about 0.15 Å inwards, and its 2 nearest Li (at first 2.75 Å away) move about 0.2 Å outwards. At a charge of 0, with one unpaired electron and 57% of the atoms' spin on two In and two As, its 2 nearest In (at first 2.71 Å away) move about 0.25 Å inwards, and its 2 nearest Li (at first 2.75 Å away) move about 0.15 Å outwards. At a charge of −1, its 2 nearest In (at first 2.71 Å away) move about 0.35 Å inwards, and its 2 nearest Li (at first 2.75 Å away) move about 0.2 Å outwards.", "That near the valence-band top, and at so high a charge, (+2/+1) may not lie in the gap at all, given the error of the correction for the cell's size.", "The study in r²SCAN has these doubts, which the hybrid hasn't tested. A separate search, for the crystal's doping limits, found this defect lower, with a formation energy at the valence-band top of 2.29 eV at a charge of −1, though perhaps on another site. So a stable charge or a level may be missing or wrong here.", "The charge 0 is stable by only 0.07 eV, which is within this method's error, so it may not be stable at all."]}, "run_times": {"this_property": ["Our DFT code, r²SCAN DFPT permittivity and Born charges with their ground state (24 atoms, 45 k-points, further k-points of its own for the field's response): 64 s on 16 vCPUs (AMD EPYC).", "Our DFT code, RPA@r²SCAN dielectric matrix at one q-point with its ground state (24 atoms, 2 k-points, 2,632 empty bands, 100 eV screening cutoff): 3.3 min on 16 vCPUs (Intel Xeon).", "Our DFT code, DD-RSH-CAM single point (24 atoms, 45 k-points): 5.2 min on 32 vCPUs (AMD EPYC).", "Our DFT code, DD-RSH-CAM's screened stand-in single point with band energies (24 atoms, 45 k-points, bands at 1 k-point): 3.6 min on 32 vCPUs (AMD EPYC).", "Our DFT code, r²SCAN single point (24 atoms, 16 k-points): 22 s on 4 vCPUs (AMD EPYC).", "Our DFT code, r²SCAN single point (24 atoms, 72 k-points): 12 s on 16 vCPUs (AMD EPYC).", "Our DFT code, r²SCAN single point with band energies (24 atoms, 16 k-points, bands at 31 k-points): 12 s on 16 vCPUs (AMD EPYC).", "Our DFT code, r²SCAN single point with band energies, 3 runs (24 atoms, 16 k-points): from 27 s (bands at 9 k-points) to 31 s (bands at 5 k-points) on 4 vCPUs (AMD EPYC), summing to 86 s.", "Our DFT code, HSE06 single point with band energies (24 atoms, 45 k-points, bands at 1 k-point): 5.1 min on 32 vCPUs (AMD EPYC).", "Our DFT code, r²SCAN single point with band energies (24 atoms, 45 k-points, bands at 4 k-points): 12 s on 16 vCPUs (AMD EPYC).", "Our DFT code, r²SCAN DFPT Γ-point phonons, permittivity and Born charges with their ground state (24 atoms, 45 k-points, further k-points of its own for the field's response): 2.9 min on 16 vCPUs (AMD EPYC).", "pydefect, finite-size charge corrections, 19 runs: 1 to 2 s each on 4 vCPUs, summing to 35 s.", "Its runs, timed or not, include those on the perfect crystal, and the semilocal search for the defect's structures."]}}